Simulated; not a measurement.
{"formula": "CrZrTi2S6", "space_group": "R3", "property": "band gap", "method": {"name": "HSE06, without phonons or spin–orbit coupling", "program": "dft", "known_error": "In our tests on 44 magnetic insulators of 3d metals, HSE06 missed the measured gap, mostly an edge of absorption, by 0.7 eV on average, and was usually too wide."}, "notes": ["The least direct gap is taken within one spin.", "HSE06's band edges were sought on its k-mesh, at points where the ground state's bands lie at or near their edges, and where its own levels pointed to a narrower gap. So a place that symmetry doesn't fix is usually taken from those bands, and is only rough.", "HSE06 can open a false gap in a magnetic chalcogenide, pnictide or intermetallic compound of V, Cr, Fe, Co or Ni that is really a metal, or make a real gap far too wide: in one of our tests three times the measured one.", "Coordinates of k are in the reciprocal axes of the conventional cell.", "The remaining notes are on the crystal's structure and ground state.", "Without a U, r²SCAN can turn an insulating sulfide or selenide with moments into a metal, as r²SCAN did GaV₄S₈ in our tests, though most such metals had no gap in HSE06 either.", "r²SCAN can give a metal moments that are too large, or that the real one lacks, and can choose the wrong order."], "caution": "The crystal's structure or ground state is in some doubt; see the notes after the results.", "structure": {"cell": {"a": 6.159, "c": 17.186}, "sites": [["Cr", "3a", 0, 0, 0], ["Zr", "3a", 0, 0, 0.501], ["Ti", "3a", 0, 0, 0.1812], ["Ti", "3a", 0, 0, 0.676], ["S", "9b", 0.0042, 0.3365, 0.2606], ["S", "9b", 0.0275, 0.679, 0.7557]], "relaxed_in": "r²SCAN", "starting_structure": "a calculated one from the Alexandria database"}, "values": {"band_gap_eV": 0.24, "gap_type": "indirect", "valence_top_at": "zone-boundary point k = (0.5, 0, 0.5)", "conduction_bottom_at": "near k = (0.1, 0.12, 0.29)", "least_direct_gap_eV": 0.54, "least_direct_gap_at": "near k = (0.21, 0.08, 0.22)"}, "ground_state": {"method": "r²SCAN", "program": "dft", "energy_above_hull_meV_per_atom": 71, "band_gap_eV": 0.0, "magnetic_order": "ferrimagnetic", "kind_of_order_is_decided_in_this_method": false}, "notes_on_the_results": {"notes": ["Both edges belong to the majority spin.", "The remaining notes are on the crystal's structure and ground state.", "The magnetic order is undecided, since the lowest states are too close to rank with confidence."]}, "run_times": {"this_property": ["HSE06 single point with band energies, 5 runs (10 atoms, 98 k-points, spin-polarised): from 80 s (bands at 10 k-points) to 4.5 min (bands at 19 k-points) on 16 vCPUs, summing to 12 min.", "PBEsol+U single point, 6 runs (10 atoms, 16 k-points, spin-polarised): 6 to 31 s each on 4 vCPUs (AMD EPYC), summing to 95 s.", "PBEsol+U search for the lowest filling of the orbitals (10 atoms, 16 k-points, spin-polarised, light settings): 25 s on 4 vCPUs (AMD EPYC).", "Together these used 3.4 vCPU-hours."]}}